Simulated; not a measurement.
{"formula": "In3UBr7", "space_group": "P1", "property": "magnetic ground state among collinear orders", "method": {"name": "r²SCAN+U (U = 1 eV on uranium)", "program": "our DFT code", "known_error": "On oxides and halides of Ce and uranium we have tested it on only two measured magnets, which are too few to give its error."}, "notes": ["The moments are spins alone, and a site's is that within a sphere whose radius is about 0.4 of its atom's shortest bond.", "A label such as Br4 counts that element's sites, in the structure's order.", "The values with spin–orbit coupling rest on a further run, with no atom moved and the spins started along c. All the others leave it out. A small change in an actinide's spin doesn't show that the coupling matters little.", "The moments on uranium are the spins alone, without the orbital moment, which opposes the spin and is usually as large or larger. The real moments on uranium, and their order, may be quite different, or they may vanish.", "In our tests on UO₂, CeO₂ and CeF₃, the gap in r²SCAN+U was about 1 to 3 eV too narrow (against the measured gaps in Chen and Kaltsoyannis, J. Phys. Chem. C 126, 11426, 2022; Lukens et al., Chemical Science, 2023; and Itoh et al., Journal of Luminescence, 2009)."], "caution": "Some of these results are doubtful; see the notes after them.", "structure": {"cell": {"a": 7.191, "b": 7.617, "c": 8.222, "alpha": 108.19, "beta": 106.52, "gamma": 99.62}, "sites": [["In", "1a", 0, 0, 0], ["In", "1a", 0.2208, 0.9073, 0.593], ["In", "1a", 0.5515, 0.6579, 0.019], ["U", "1a", 0.6814, 0.3639, 0.4571], ["Br", "1a", 0.058, 0.5841, 0.7637], ["Br", "1a", 0.3598, 0.9679, 0.2775], ["Br", "1a", 0.3648, 0.3494, 0.1254], ["Br", "1a", 0.5713, 0.6984, 0.5958], ["Br", "1a", 0.6074, 0.2827, 0.7481], ["Br", "1a", 0.9, 0.0957, 0.3849], ["Br", "1a", 0.9018, 0.5387, 0.2804]], "relaxed_in": "r²SCAN+U (U = 1 eV on uranium)", "starting_structure": "a calculated one from the Alexandria database"}, "values": {"magnetic_order": "ferromagnetic", "kind_of_order_is_decided_in_this_method": false, "net_moment_μB_per_formula_unit": 2.0, "magnetisation_T": 0.059, "site_moments_μB": {"U": 1.98, "Br4": -0.03}, "with_spin_orbit": {"sizes_of_spin_moments_μB": {"U": 1.86}, "net_spin_moment_μB_per_formula_unit": 1.91}, "without_it_on_the_same_k_points": {"sizes_of_spin_moments_μB": {"U": 1.98}, "net_spin_moment_μB_per_formula_unit": 2.0}, "list_of_orders": [{"order": "spins opposed in all of the U–U pairs at 7.19 Å, none at 7.62 Å and all at 8.22 Å", "energy_meV_per_magnetic_atom": -0.2}, {"order": "spins opposed in none of the U–U pairs at 7.19 Å, all at 7.62 Å and all at 8.22 Å", "energy_meV_per_magnetic_atom": -0.1}, {"order": "spins opposed in all of the U–U pairs at 7.19 Å, none at 7.62 Å and none at 8.22 Å", "energy_meV_per_magnetic_atom": -0.1}, {"order": "spins opposed in none of the U–U pairs at 7.19 Å, all at 7.62 Å and none at 8.22 Å", "energy_meV_per_magnetic_atom": -0.1}, {"order": "parallel spins", "energy_meV_per_magnetic_atom": 0}]}, "ground_state": {"method": "r²SCAN+U", "program": "our DFT code", "energy_above_hull_meV_per_atom": 70}, "repeats": [{"of": "relaxation and ground state", "report": ["VASP relaxed In₃UBr₇ again in r²SCAN+U, from our DFT code's structure and magnetic order, with VASP's own PAW files. Our DFT code's values are in brackets.", "It has space group P1, with a = 7.182 Å (7.191 Å), b = 7.621 Å (7.617 Å), c = 8.211 Å (8.222 Å), α = 108.12° (108.19°), β = 106.51° (106.52°), γ = 99.65° (99.62°), and no atom shifted by more than 0.010 Å within the cell.", "Formation energy: −1.141 eV per atom (−1.134).", "Volume: 35.73 Å³ per atom (35.79).", "Gap: 1.08 eV (0.98).", "Net moment: 2.00 μB per formula unit (2.00).", "Largest site moment: 1.98 μB (1.98).", "VASP's U acts within its atomic spheres, on other orbitals than our DFT code's, so the codes differ more than they would without a U. VASP's fitted energy for U was matched to our DFT code's results, so the formation energies agree partly by construction.", "The repeat ended in the magnetic order that it was started in.", "VASP can't search for the lowest filling of the f orbitals, so it was started from the one that our DFT code found, and kept that. Started from free atoms instead, it finds the same filling."], "run_times": {"this_calculation": ["The learned potential PET-OMat, finite-difference Hessian to precondition DFT's relaxation (11 atoms): 16 s on 4 vCPUs (AMD EPYC).", "VASP, r²SCAN+U relaxation (11 atoms, 120 k-points, spin-polarised, 3 steps): 39 min on 32 vCPUs (Intel Xeon).", "VASP, r²SCAN+U single point (11 atoms, 120 k-points, spin-polarised): 55 min on 16 vCPUs (AMD EPYC).", "VASP, r²SCAN+U single point with band energies (11 atoms, 120 k-points, bands at 172 k-points, spin-polarised): 34 min on 32 vCPUs (Intel Xeon).", "Together these used 53 vCPU-hours."]}}], "notes_on_the_results": {"notes": ["By their coarse meshes of k-points, the list's energies can be several meV off.", "The crystal's relaxation moved far from the starting structure.", "The crystal's relaxation began in space group Cm with 11 atoms in the primitive cell, and didn't keep that symmetry.", "The magnetic order is undecided, since the lowest states are too close to rank with confidence. One of them has opposed spins and no net moment, and the values are for another. The spins lie 7.2 Å or more apart and hardly couple, so they would be paramagnetic at all but the lowest temperatures.", "No state is clearly lower than this one, of those found from 13 collinear starts. The list's distances and energies, per U, are from rougher runs with fewer k-points, on the structure relaxed from parallel spins. With the full k-points, and relaxed only where that promised a gain, the best other state lies 0.1 meV per U lower. That is so slight that parallel spins are shown by convention. The gap depends on the order: in r²SCAN+U and on the same k-points, another state, with opposed spins and no net moment, has a gap that is 0.10 eV wider. The list leaves out further states, from −0.1 up.", "The electrons with a U may settle in several states, and this is the lowest that a search found in this cell. The orbitals with a U have less symmetry than the starting structure, and the atoms were free to follow. An order of f orbitals can distort a crystal far more here than it really does."]}}